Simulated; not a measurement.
{"film": "amorphous In–Ga oxide (In:Ga = 1:2)", "defect": "two H in an oxygen vacancy", "method": "Plane-wave PAW DFT in VASP 6.6.1, with the potentials In_d, Ga_d_GW, Zn, O and H, at 450 eV, in a periodic amorphous cell of about 72 metal atoms, made self-consistent at the one k-point (¼, ¼, ¼). Each run begins with a rough one in PBEsol, which in a charged cell gives a BRMIX warning, as it starts from neutral atoms. Every run is a single point at a structure that r²SCAN relaxed in our DFT code, in a cell that a learned potential had quenched. A defect's structure is a minimum from a search about one site. It needn't be the lowest there, nor its charge the stable one. The cell has one defect for about 100 O, and a uniform background cancels any charge. Its O are matched to the perfect film's by the least movement, which also names any vacant site, and a distance from the defect is from the nearest of that site and its H. r²SCAN and LAK are meta-GGAs, and HSE06 is a screened hybrid. A shift is a core electron's binding energy, as XPS sees it, less its element's mean in the perfect cell. An initial-state shift has no hole, and is that of the depth of r²SCAN's 1s level, for the metals too. A shift with the hole comes from the cost in total energy of taking an electron from one atom's O 1s, In 3d, Ga 2p or Zn 2p shell and out of the cell, while the valence electrons relax, without spin, and the atoms and the other core electrons are held. That cost less the 1s level's depth is set against its mean over eight O, or two atoms of that metal, drawn at random from the perfect cell, and the difference is added to the initial-state shift. A defect's cell is aligned with the perfect one on the levels of the half of the atoms that lie furthest from the defect. The atoms described are any hydroxyl's O, the nearest metal to any H on metal and, where electrons are trapped, the nearby metal or pair of metals whose spheres gain most s electrons in r²SCAN. Beside an H, those must also match the metals that hold the electrons in our DFT code. If that leaves no O or no metal, the most changed one is added, which is that within 4 Å whose 1s level the defect moves most, up or down. In, Ga and Zn count as bonded to O within 2.65, 2.35 and 2.5 Å, and to H within 2.45, 2.2 and 2.25, and H to O within 1.3.", "film's_making": "The film is modelled by 8 cubic, periodic and stoichiometric cells of 180 atoms, with no surface and no hydrogen of their own. A learned potential cooled each from a melt, at 10 K/ps from 1,900 to 700 K, at no pressure. r²SCAN relaxed the cells to zero pressure, though a cube keeps a shear stress of about 1 GPa, and aged them: it put a vacancy (neutral, and +2) or a proton at each O, or a hydride beside each metal atom, relaxed, undid that and relaxed again, and kept any form that was over 0.04 eV lower with no O–O or metal–metal bond. A wider search can still find lower ones. A sputtered or ALD film isn't made so, and its structure may differ.", "known_errors": "An initial-state shift can have the wrong sign beside a defect: in our first 450 or so defects, r²SCAN's hole added 0.4 to 1.0 eV at a hydroxyl, and took 0.3 to 1.0 eV from a metal with trapped electrons, 0.2 ± 0.1 from a hydride's metal and 0.1 ± 0.2 from an O beside a vacancy. Beside a charged defect that was alone, with no free carriers, the shifts would be roughly 0.2 eV higher for each positive charge and lower for each negative one, which can be 100% of them, and that isn't added. The few drawn atoms leave the zero of the shifts with a hole unsure by about 0.04 eV, or 8% of a shift of 0.5 eV. In five defects' cells, a cutoff of 600 eV or four k-points moved r²SCAN's shifts by at most 0.01 eV, or 2% of their mean size. Between gases, such shifts were within about 5% of those of PySCF with all electrons, though each metal had only two or three gases. No larger cell was tried, and no second code has repeated a film.", "lab_check": "Against hydroxyls' measured O 1s shifts in eight crystalline hydroxides and oxyhydroxides, r²SCAN's were 14% (0.16 eV) off on average, mostly too small, which passes our bar of 25%. LAK's and HSE06's were 12% off. In amorphous InGaZnO₄, ZnGa₂O₄ and ZnAl₂O₄, seven separations of O 1s from a metal's line, less the same in that metal's own oxide, were 92% (0.23 eV) off in r²SCAN, which misses that bar, though the sources themselves scatter by 0.1 to 0.3 eV. The shifts of metal–metal bonds in GaSe and InSe had the right sign and were 33% too small, but are too few for a test. No shift at a vacancy or a hydride was checked.", "series": "XPS shifts: pairs of H in oxygen vacancies in amorphous In–Ga oxide (In:Ga = 1:2)", "cell": {"name": "cell 2, site 166", "atoms_with_no_defect": "In24 Ga48 O108", "side_Å": 13.1, "film's_density_g/cm³": 5.82}, "charge": "0", "hydrogen_is": "two H on metals", "metals_about_the_vacant_site_in_the_perfect_film": "Ga4", "atoms_within_4_Å_of_the_defect_or_described_below,_by_their_numbers_in_this_cell,_xyz_in_Å": "the vacant site: 1.83 -0.47 -0.22; H 179: 0.00 0.00 0.00; H 180: 2.14 -0.51 -0.39; Ga 43: -1.09 -0.36 1.05; Ga 51: 2.30 1.06 0.14; Ga 55: 2.80 -2.04 -1.14; Ga 56: 0.37 0.02 -1.87; O 95: 0.94 -1.75 -1.90; Ga 48: 1.78 -1.61 1.79; O 103: 2.83 -0.06 1.89; O 82: -1.46 0.13 -1.89; O 140: 1.28 1.59 -1.42; O 113: 2.44 -2.81 0.57; O 88: 0.00 -1.42 2.13; O 74: 4.06 1.23 -0.41; O 118: 3.35 -0.70 -2.83; O 138: -1.57 1.15 1.99; O 107: 4.69 -1.68 -0.60; O 168: 1.41 2.02 1.42; O 142: -2.72 -1.18 0.78; Ga 42: 5.10 -0.11 0.33; In 23: -0.54 2.90 1.44; O 96: -1.12 3.05 -0.57; In 17: -2.49 1.89 -1.70; In 12: 4.64 0.92 -2.48; Ga 60: 0.30 3.14 -1.74; O 119: 3.21 -3.37 -2.46; Ga 31: 2.42 1.41 3.01; O 108: 0.59 0.48 -3.74; O 123: -1.36 -3.44 0.93; Ga 49: 2.36 0.18 -4.29; Ga 50: 0.60 -2.35 -3.59", "atoms": [{"line": "O 1s of atom 82", "is": "the most changed O within 4 Å", "neighbours_(and_how_many_O_each_metal_has)": "Ga at 1.83 Å (4 O), In at 2.05 Å (5 O), In at 2.14 Å (6 O)", "from_the_defect_Å": 2.39, "in_the_perfect_film": "Ga at 1.87 Å (5 O), Ga at 1.88 Å (4 O), In at 2.14 Å (6 O)", "moved_from_there_Å": 0.99, "initial-state_shift_in_r²SCAN_eV": -0.13, "of_which_the_change_from_the_perfect_film_eV": -0.74, "shift_with_the_hole_eV": {"r²SCAN": -0.14, "LAK": -0.12, "HSE06": -0.12}}, {"line": "Ga 2p of atom 43", "is": "the nearest metal to an H on metal", "neighbours": "O at 1.84, 1.85 and 1.87 Å; H at 1.56 Å; nearest metal Ga at 2.96 Å", "from_the_defect_Å": 1.56, "in_the_perfect_film": "O at 1.85, 1.85, 1.87 and 1.88 Å; nearest metal Ga at 2.93 Å", "moved_from_there_Å": 0.27, "initial-state_shift_in_r²SCAN_eV": -0.01, "of_which_the_change_from_the_perfect_film_eV": -0.17, "shift_with_the_hole_eV": {"r²SCAN": -0.14, "LAK": -0.19, "HSE06": -0.17}}, {"line": "Ga 2p of atom 51", "is": "the nearest metal to an H on metal", "neighbours": "O at 1.83, 1.85, 1.94 and 2.15 Å; H at 1.67 Å; nearest metal Ga at 2.90 Å", "from_the_defect_Å": 1.64, "in_the_perfect_film": "O at 1.81, 1.84, 1.88 and 1.89 Å; nearest metal Ga at 2.82 Å", "moved_from_there_Å": 0.26, "initial-state_shift_in_r²SCAN_eV": -0.02, "of_which_the_change_from_the_perfect_film_eV": 0.04, "shift_with_the_hole_eV": {"r²SCAN": -0.16, "LAK": -0.21, "HSE06": -0.17}}], "other_atoms_within_4_Å": {"columns": "the atom (and its neighbours), its distance from the defect in Å, its initial-state shift in r²SCAN, and the change in that from the perfect film, in eV", "rows": ["Ga 55 (5 O and 1 H, was 6 O) 1.83 0.11 0.23", "Ga 56 (4 O and 1 H, was 5 O) 1.91 0.24 0.18", "O 95 (Ga3) 2.29 0.34 0.51", "Ga 48 (4 O, was 5 O) 2.31 -0.06 0.23", "O 103 (Ga3, was InGa2) 2.37 0.06 0.02", "O 140 (Ga3) 2.45 0.37 0.29", "O 113 (Ga3) 2.50 -0.25 0.39", "O 88 (Ga3) 2.57 0.07 0.02", "O 74 (InGa2) 2.59 0.07 -0.32", "O 118 (In2Ga2) 2.73 -0.14 -0.01", "O 138 (In2Ga) 2.78 -0.12 -0.10", "O 107 (InGa2) 2.81 -0.23 -0.03", "O 168 (InGa2) 2.84 -0.42 -0.25", "O 142 (InGa2) 3.07 -0.05 -0.20", "Ga 42 (4 O) 3.07 -0.38 -0.41", "In 23 (5 O) 3.28 -0.19 -0.18", "O 96 (In2Ga) 3.30 0.11 0.03", "In 17 (5 O, was 6 O) 3.56 0.23 -0.13", "In 12 (5 O) 3.56 -0.10 -0.06", "Ga 60 (4 O) 3.60 0.40 0.28", "O 119 (InGa2) 3.69 -0.02 0.18", "Ga 31 (5 O) 3.79 -0.07 -0.05", "O 108 (Ga3) 3.81 0.27 -0.22", "O 123 (Ga3) 3.81 -0.30 0.01", "Ga 49 (5 O) 3.97 0.08 -0.03", "Ga 50 (4 O) 4.00 0.17 0.18"]}, "initial-state_shifts_in_r²SCAN_of_the_cell's_107_O": {"mean_change_from_the_perfect_film_of_the_16_within_4_Å_eV": -0.03, "greatest_eV": {"here": 1.23, "at_the_same_sites_in_the_perfect_film": 0.82}, "number_over_+0.8_eV": {"here": 2, "at_the_same_sites_in_the_perfect_film": 1}}, "mean_seconds_for_one_hole_on_16_vCPUs,_with_the_last_two_starting_from_r²SCAN's_orbitals": {"the start in PBEsol": 307, "r²SCAN": 511, "LAK": 681, "HSE06": 3163}, "run_times": ["r²SCAN ground state, with core levels and field gradients, in VASP, 2 runs (180 to 181 atoms): 561 to 780 s each on 16 vCPUs (AMD EPYC).", "single points with a core hole in r²SCAN, then LAK, then HSE06, in VASP, 3 runs (181 atoms): 3,701 to 5,568 s each on 16 vCPUs (AMD EPYC).", "LAK ground state, with core levels and field gradients, in VASP (181 atoms): 842 s on 16 vCPUs (Intel Xeon).", "HSE06 ground state, with core levels and field gradients, in VASP (181 atoms): 3,800 s on 16 vCPUs (Intel Xeon)."]}